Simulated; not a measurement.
{"formula": "YBiS3", "space_group": "P2_1/m", "property": "band gap", "method": {"name": "HSE06, without phonons or spin–orbit coupling, but for the values that name the coupling", "program": "dft", "known_error": "In our tests on 56 compounds of Tl, Pb or Bi, HSE06 without spin–orbit coupling missed the measured gap by 0.5 eV on average, and was usually too wide."}, "notes": ["The change that spin–orbit coupling makes to the gap is from HSE06 made self-consistent with it.", "In our tests on 16 gaps under 4 eV, HSE06 with the coupling was 0.2 eV narrower than measured on average, and it can be 1 eV narrower in an ionic crystal.", "Coordinates of k are in the reciprocal axes of the conventional cell."], "values": {"band_gap_eV": 2.17, "gap_type": "indirect", "valence_top_at": "zone-boundary point k = (0.5, 0, 0)", "conduction_bottom_at": "zone-boundary point k = (0, 0, 0.5)", "least_direct_gap_eV": 2.57, "least_direct_gap_at": "zone-boundary point k = (0, 0, 0.5)", "band_gap_with_spin_orbit_eV": 1.83, "least_direct_gap_with_spin_orbit_eV": 2.18}, "structure": {"cell": {"a": 7.118, "b": 3.995, "c": 9.071, "beta": 90.48}, "sites": [["Y", "2e", 0.0751, 0.25, 0.1959], ["Bi", "2e", 0.4149, 0.25, 0.8017], ["S", "2e", 0.096, 0.25, 0.6577], ["S", "2e", 0.4174, 0.25, 0.3399], ["S", "2e", 0.7824, 0.25, 0.9899]], "relaxed_in": "r²SCAN+rVV10", "starting_structure": "a calculated one from the Alexandria database"}, "ground_state": {"method": "r²SCAN+rVV10", "program": "dft", "energy_above_hull_meV_per_atom": 53, "band_gap_eV": 1.82, "band_gap_with_spin_orbit_eV": 1.5, "magnetic_order": "none"}, "run_times": {"this_property": ["HSE06 single point with band energies, 2 runs (10 atoms): 14 s (18 k-points, bands at 3 k-points) and 21 s (36 k-points, bands at 2 k-points) on 16 vCPUs (AMD EPYC).", "HSE06+SOC single point with band energies (10 atoms, 18 k-points, bands at 3 k-points): 76 s on 16 vCPUs (AMD EPYC).", "Together these used 30 vCPU-minutes."]}}